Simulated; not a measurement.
{"formula": "ZnAlF6", "space_group": "R-3", "property": "magnetic ordering temperature, exchange couplings and magnons", "method": {"name": "r²SCAN linear response, with a classical Monte Carlo", "program": "The DFT code and UppASD 6.0.2", "known_error": "Our tests had too few crystals with such spins to give its error, but a weak ferromagnet's temperature can be over ten times too high."}, "notes": ["These values belong to the calculated collinear order, which may well not be the real one, and another order would have others.", "The spins are turned slightly, with all the electrons free to relax, and the energy is mapped on E = −Σ J e·e over pairs of unit vectors, so a positive J favours parallel spins.", "The response is on a k-mesh of 1,000 points, with 92 empty bands and a smearing of 0.1 eV.", "The Curie–Weiss temperature is much rougher than an ordering temperature, and can have the wrong sign where couplings compete.", "The remaining notes are on the crystal's structure and ground state.", "Without a U, r²SCAN can turn an insulating oxide or halide with moments into a metal.", "r²SCAN can give a metal moments that are too large, or that the real one lacks, and can choose the wrong order."], "caution": "Some of these results are doubtful; see the notes after them.", "values": {"curie_temperature_K": null}, "structure": {"cell": {"a": 4.836, "c": 13.038}, "sites": [["Zn", "3a", 0, 0, 0], ["Al", "3b", 0, 0, 0.5], ["F", "18f", 0.015, 0.3772, 0.2463]], "relaxed_in": "r²SCAN", "starting_structure": "a calculated one from the Alexandria database"}, "ground_state": {"method": "r²SCAN", "program": "dft", "energy_above_hull_meV_per_atom": 101, "magnetic_order": "ferromagnetic"}, "notes_on_the_results": {"notes": ["None of the figures below is given as a value, since its spins lie on molecules or small clusters, whose atoms turn together, and the model takes each atom for a spin of its own.", "An oxide or a halide without a gap is often a false metal, whose couplings can be far from the real crystal's.", "In this calculation it is a metal. Its spins are Zn 0.35 and F 0.11 μB, with what they induce around them.", "The chief couplings in meV, each with the first atom's number of such neighbours: Zn–F +29.2 (6 at 1.95 Å), −2.0 (6 at 3.68 Å), +3.2 (6 at 4.43 Å); F–F +3.2 (4 at 2.55 Å), −0.8 (2 at 2.75 Å), −1.6 (2 at 2.77 Å), +0.21 (1 at 2.82 Å), +0.7 (1 at 2.85 Å), +8.2 (1 at 3.90 Å). They are chosen by strength, number and nearness, and the strongest left out is Zn–Zn −3.1 (6 at 5.17 Å).", "All of one atom's couplings add up to: Zn +156, F +48.3 meV. The model fades them out between 7 and 14 Å, and each sum is of the faded ones, though the chief couplings are given whole.", "In the model this order is stable against every small turn, so no spiral, canting or other order lies lower.", "In a classical Monte Carlo (UppASD) it orders at 107 K, against 300 K in mean field. Moments this small change their size as they turn, which the model leaves out, so the temperatures may be wrong by a factor of two or more. The Curie–Weiss temperature is +236 K.", "Magnons, by UppASD's linear spin-wave theory without anisotropy: their band is 1640 meV wide, and the stiffness D of ħω = Dq² is 397 meV Å². That is an exchange stiffness A of 1.8 pJ/m. The higher magnons would be broadened by the electrons' spin flips. The model holds these small moments at a fixed size, so its magnons may be far off.", "The remaining notes are on the crystal's structure and ground state.", "The Zn ions lie on a symmetry axis and, by a rough count from the net moment, may have their d level partly filled. Uniform strains that split it led to no clearly lower state, but no run started from a Jahn–Teller distortion that alternates from ion to ion. So r²SCAN could have missed a gap that needs such a distortion, or an order of the orbitals or charges."]}, "run_times": {"this_property": ["r²SCAN single point (8 atoms, 196 k-points, spin-polarised, light settings): 16 s on 4 vCPUs (Intel Xeon).", "r²SCAN single point with exchange couplings (8 atoms, 10×10×10 k-mesh, spin-polarised): 16 min on 16 vCPUs (AMD EPYC).", "UppASD, classical Heisenberg Monte Carlo temperature scan with the model's ground state and spin waves (7 spins and 3,190 couplings per cell, supercells of some thousands of spins): 55 s on 16 vCPUs (AMD EPYC).", "Together these used 4.4 vCPU-hours."]}}